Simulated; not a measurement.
{"fragment": "NH3", "formula": "H3N", "covered_by": "(EtCp)*, 2 in the cell, or 1.3 a nm²", "abbreviations": {"EtCp": "ethylcyclopentadienyl, C7H9"}, "face": "Ru(0001)", "about": "Part of a network of reactions for the thermal atomic layer deposition of Ru on itself. The slab was cut from the crystal at rev-vdW-DF2's lattice (a = 2.711, c = 4.276 Å), and is 6.4 Å thick, with its lowest 50% of atoms held. In rev-vdW-DF2's tests of this slab with Cl, CO and an adatom, a finer k-mesh than the energies' moved an energy of adsorption by up to 0.01 eV (0.5%), a wider cell (where the site was the same) by 0.01 eV (0.6%), and more held layers by 0.07 eV (3.3%), where the percentages are of those energies' mean size.", "method": "Plane-wave PAW DFT in our DFT code. rev-vdW-DF2 made the structures and vibrations, from starts that learned potentials proposed, and r²SCAN+rVV10, optB88-vdW and RPBE are single points on those structures. optB88-vdW is close kin to rev-vdW-DF2, so their agreement shows little. RPBE has no dispersion, so it binds large fragments too weakly, to the slab and to each other. A star marks what is adsorbed. Energies are electronic, with no zero-point energy unless they say so. PET-MAD ran with D3 dispersion. The slab is Ru100, with its lowest 50 atoms held, in a cell of 1.59 nm² by 25 Å, with a dipole correction. Its k-mesh is 2×2 shifted for structures and 3×3 shifted for energies, which are extrapolated from a Gaussian smearing of 0.2 eV. Each energy had a search for lower electronic states. rev-vdW-DF2's also tested for a magnet, and the other methods have spin only where it found one. In a bond or a structure the slab's atoms are marked (s) and the layer's (l), and z is from the slab's highest atom under the layer alone. Atoms count as bonded within 1.22 times the sum of their covalent radii plus 0.1 Å, and hollows of different stacking aren't told apart. Wavenumbers are with the slab held still, so by the reduced mass the stretch of a bond to one of its atoms is too low, by up to about half where that atom is much the lighter. The layer is held still too, so the stretch of a heavy atom's bond to one of its light atoms can be several times too low. The layer's copies are spectators, and whatever the equation names is added to them. Every structure has that same count, which stay whole on the slab but are arranged anew, and its energy is taken against the layer alone, as its own search arranged it, which needn't be the lowest way. What is added can squeeze the spectators into the rest of a small cell, which can cost more than on a wide face at this coverage. Only a metal atom that is added, bare or in a complex, may bond to spectators, and not if one of its ligands is their like. Any other bond to one counts as another species, and so as another step. Whether such a layer would form, or last at a process's temperature, isn't tested here.", "the_layer_alone_in_rev-vdW-DF2": {"copies_by_their_bonds": {"C to 1 Ru (×5)": 2}}, "known_errors": ["Against 9 binding energies of H, O and small molecules on Ru, Rh and Ir, derived from measurements, the mean absolute error was 0.33 eV (29% of the mean size) in rev-vdW-DF2, 0.49 (43%) in r²SCAN+rVV10, 0.33 (29%) in optB88-vdW and 0.29 (25%) in RPBE. In rev-vdW-DF2, all of them were too strong. RPBE's error is mostly that of NH₃ and two alkanes, which it binds too weakly or not at all. In rev-vdW-DF2, 7 differences between them of over 0.2 eV (0.61 on average) were 25% off, and 100% had the right sign. So rev-vdW-DF2 missed our pass mark (0.2 eV and 25%, with differences under 50% off and 85% right in sign). Trends between faces are barely tested. No measured case had a halogen, a precursor or a large ligand, or was on Mo or a compound.", "That check is of clean faces. Among spectators only two values were checked, water's binding among O on Ru and CO's barrier to burning among O on Rh (with 0.44 of a layer, against the measured 0.5), and the mean absolute error was 0.18 eV (20% of the mean size) in rev-vdW-DF2, 0.33 (37%) in r²SCAN+rVV10, 0.18 (21%) in optB88-vdW and 0.27 (30%) in RPBE. These are too few for a pass.", "A lower arrangement may exist. A fragment that is no step's reactant has seldom had such a start.", "Of 161 random states and tops on covered faces, a search twice as long from another seed found one lower by over 0.1 eV for 29 (18%), by 1.12 eV at most, and only a higher one for 25. It found one for 1 of the 2 that had none.", "In 14 random cases with no spin in the narrower cells, VASP's r²SCAN+rVV10 gave the saddles' heights over their two ends within 0.008 eV of this program's on average (1.0% of their mean size), and 0.04 eV at worst."], "search": "The learned potential PET-MAD relaxed 56 starts, and then 48 changes to the lowest. Another learned potential relaxed the lowest again. DFT relaxed 4 of the proposed structures.", "reaction": "NH3(g) → NH3*", "its_energy_eV": {"covered": {"rev-vdW-DF2": -1.0, "r²SCAN+rVV10": -1.1, "optB88-vdW": -0.98, "RPBE": -0.46, "range": "0.64 eV, 72% of their mean size (0.12 eV without RPBE)", "signs": "agree"}, "clean": {"rev-vdW-DF2": -1.19, "r²SCAN+rVV10": -1.3, "optB88-vdW": -1.17, "RPBE": -0.64}}, "rise_from_the_clean_face_eV": {"rev-vdW-DF2": 0.19, "r²SCAN+rVV10": 0.21, "optB88-vdW": 0.18, "RPBE": 0.19, "range": "0.03 eV, 16% of their mean size (0.03 eV without RPBE)", "signs": "agree"}, "in_rev-vdW-DF2": {"bonded": "N to 1 Ru", "bonded_on_the_clean_face": "N to 1 Ru", "bonds_to_the_slab_Å": {"N1–Ru(s)": [2.2]}, "own_bonds_Å": {"N1–H2": 1.02, "N1–H3": 1.02, "N1–H4": 1.02}, "bader_charge_e": 0.11, "bader_charges_e": {"N1": -1.02, "H2": 0.37, "H3": 0.38, "H4": 0.37}, "work_function_eV": {"the_layer_alone": 4.08, "with_it": 3.74}, "wavenumbers_cm-1": "109 116 118 341 571 576 1111 1567 1572 3293 3418 3424", "to_the_nearest_spectators_Å": ["H4–H(l) 3.24", "H2–H(l) 3.64"], "structure_Å": "N1 0.00 0.00 2.15; H2 0.81 -0.52 2.51; H3 0.07 0.97 2.46; H4 -0.87 -0.41 2.52; Ru(s) -0.01 -0.07 -0.05; H(l) -0.37 -3.61 2.52; H(l) 3.78 -2.62 2.39"}, "notes": ["Some of the clean face's values are from a cell of another width."], "run_times": ["a search for a fragment's layers with the learned potential PET-MAD (244 atoms): 4,527 s on 16 vCPUs (AMD EPYC).", "anneals by molecular dynamics, and relaxations with a learned potential, and not DFT (132 atoms): 118 s on one shared H100.", "relaxations with a learned potential, and not DFT, 2 runs (132 to 136 atoms): 2 s each on one shared H100.", "rev-vdW-DF2 relaxation of a slab in our DFT code, 8 runs (132 to 136 atoms): 571 to 1,541 s each on 16 vCPUs (AMD EPYC, Intel Xeon).", "rev-vdW-DF2 single point on a slab in our DFT code, with a search for lower electronic states, 4 runs (132 to 136 atoms): 70 to 2,453 s each on 16 vCPUs (AMD EPYC, Intel Xeon).", "a search for a fragment's poses with the learned potential PET-MAD (104 atoms): 155 s on 16 vCPUs (Intel Xeon).", "a search for a fragment's poses among spectators with the learned potential PET-MAD (136 atoms): 275 s on 16 vCPUs (AMD EPYC).", "r²SCAN+rVV10 single point on a slab in our DFT code, with a search for lower electronic states, 2 runs (132 to 136 atoms): 1,308 to 1,544 s each on 16 vCPUs (Intel Xeon).", "optB88-vdW single point on a slab in our DFT code, with a search for lower electronic states, 2 runs (132 to 136 atoms): 129 to 393 s each on 16 vCPUs (AMD EPYC, Intel Xeon).", "RPBE single point on a slab in our DFT code, with a search for lower electronic states, 2 runs (132 to 136 atoms): 127 to 130 s each on 16 vCPUs (Intel Xeon).", "rev-vdW-DF2 force constants of an adsorbate by finite differences in our DFT code (136 atoms): 815 s on 16 vCPUs (AMD EPYC)."]}